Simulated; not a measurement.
{"formula": "ScZr2Co9", "space_group": "R-3m", "property": "magnetic ground state among collinear orders", "method": {"name": "r²SCAN", "program": "dft", "known_error": "On metals of V to Ni other than oxides and halides in our tests, it told rightly whether a magnet has a net moment or is an antiferromagnet in 82 of 96, made strong magnets' net moments 14% too large on average, and gave moments to 13 of 22 that have no magnetic order. Its competing phases and elements may have used any of our builds. Put on one zero, their energies agreed within 0.13 meV per atom in nine of ten, but about one magnetic run in fifty ended in another state."}, "notes": ["The moments are spins alone, and a site's is that within a sphere whose radius is about 0.4 of its atom's shortest bond.", "A label such as Co1 counts that element's sites, in the structure's order.", "Moments that are too large can reverse the polarisation's sign, as they do in iron.", "r²SCAN puts the magnetic metals Cr, Fe and Co too low in energy beside many of their compounds, so one that has been made can seem unstable, most of all where that element is among its competing phases.", "In our tests r²SCAN made most magnetic metals' net moments too large, a few by over half. A weak moment can be several times too large, and even a large one may not be real."], "caution": "Some of these results are doubtful; see the notes after them.", "structure": {"cell": {"a": 4.839, "c": 23.715}, "sites": [["Sc", "3a", 0, 0, 0], ["Zr", "6c", 0, 0, 0.1399], ["Co", "3b", 0, 0, 0.5], ["Co", "6c", 0, 0, 0.3314], ["Co", "18h", 0.1679, 0.8321, 0.2502]], "relaxed_in": "r²SCAN", "starting_structure": "a calculated one from the Alexandria database"}, "values": {"magnetic_order": "ferromagnetic", "kind_of_order_is_decided_in_this_method": true, "net_moment_μB_per_formula_unit": 11.5, "magnetisation_T": 0.84, "site_moments_μB": {"Sc": -0.34, "Zr": -0.41, "Co1": 1.54, "Co2": 1.82, "Co3": 1.58}, "spin_polarisation_at_fermi_level_percent": -49, "list_of_orders": [{"order": "parallel spins", "energy_meV_per_magnetic_atom": 0}, {"order": "spins opposed in none of the Co2–Co3 pairs at 2.38 Å, none of the Co1–Co3 pairs at 2.42 Å and all of the Co2–Co3 pairs at 2.45 Å", "energy_meV_per_magnetic_atom": 67}, {"order": "spins opposed in half of the Co2–Co3 pairs at 2.38 Å, half of the Co1–Co3 pairs at 2.42 Å and half of the Co2–Co3 pairs at 2.45 Å", "energy_meV_per_magnetic_atom": 76}, {"order": "spins opposed in all of the Co2–Co3 pairs at 2.38 Å, none of the Co1–Co3 pairs at 2.42 Å and none of the Co2–Co3 pairs at 2.45 Å", "energy_meV_per_magnetic_atom": 95}]}, "ground_state": {"method": "r²SCAN", "program": "dft", "energy_above_hull_meV_per_atom": 54}, "notes_on_the_results": {"notes": ["By their coarse meshes of k-points, the list's energies can be several meV off.", "The polarisation is averaged over about 0.1 eV, and is negative since it favours the minority spin.", "The opposed moments on Sc and Zr are too small to count in the order's name, and over 0.5 μB they would make it ferrimagnetic.", "This is the lowest state found from 16 collinear starts. The list's distances and energies, per Co, are from rougher runs with fewer k-points, on the structure relaxed from parallel spins. With the two compared states relaxed and with the full k-points, the best other state (spins opposed in half of the Co2–Co3 pairs at 2.38 Å, half of Co1–Co3 at 2.42 Å and half of Co2–Co3 at 2.45 Å) lies 52 meV per Co higher. The list leaves out further states, from +90 up.", "The best other state, which lay at +76 meV per Co in the rougher runs, has relaxed into a structure that differs from the ground state's by a strain of up to 3.0% and shifts of up to 0.13 Å. A start with parallel spins that is relaxed from there reaches no clearly lower form."]}}